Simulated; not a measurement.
{"formula": "ScZn3", "space_group": "Pnma", "property": "plasma frequency and Fermi velocity", "method": {"name": "r²SCAN", "program": "The DFT code and BoltzTraP2 26.3.1", "known_error": "In our tests on 28 metals, its plasma frequencies missed the measured ones by 13% in the median and were mostly too high, most of all in the magnets Fe and FeSn, at 1.7 and 2.6 times the measured."}, "notes": ["BoltzTraP2 interpolated the bands from 2429 irreducible k-points. The sums over the Fermi surface are at 300 K, without spin–orbit coupling. The plasma frequency is Drude's, unscreened. All electrons are taken to have one mean free path λ, which isn't calculated. Correlations that make electrons heavier are left out."], "caution": "The crystal's structure or ground state is in some doubt; see the notes after the results.", "structure": {"cell": {"a": 6.467, "b": 4.158, "c": 9.636}, "sites": [["Sc", "4c", 0.2184, 0.25, 0.1673], ["Zn", "4c", 0.0778, 0.25, 0.8475], ["Zn", "4c", 0.2906, 0.25, 0.4594], ["Zn", "4c", 0.4617, 0.25, 0.9024]], "relaxed_in": "r²SCAN", "starting_structure": "a calculated one from the Alexandria database"}, "values": {"plasma_frequency_eV": 3.9, "rms_fermi_velocity_1e5_m_per_s": 4.75, "resistivity_times_mean_free_path_1e-16_ohm_m2": 16.4, "lowest_plasma_frequency_eV": 3.1, "highest_plasma_frequency_eV": 4.54, "resistivity_times_mean_free_path_along_best_axis_1e-16_ohm_m2": 12.3, "resistivity_times_mean_free_path_along_worst_axis_1e-16_ohm_m2": 27.5}, "ground_state": {"method": "r²SCAN", "program": "dft", "energy_above_hull_meV_per_atom": 0, "magnetic_order": "none"}, "notes_on_the_results": {"notes": ["The plasma frequency is 4.54 eV along b, 3.93 along a and 3.10 along c, with a root mean square of 3.90. On their own k-mesh, these sums have 0.42 states per eV and atom at the Fermi level.", "The resistivity times λ is 12.3 × 10⁻¹⁶ Ω m² along b, 15.5 along a and 27.5 along c, with a harmonic mean of 16.4.", "The remaining notes are on the crystal's structure and ground state.", "Learned potentials relaxed some other structures of this formula and put them higher, and DFT didn't calculate them, so one may still be lower."]}, "run_times": {"this_property": ["r²SCAN single point with band energies, 10 runs (16 atoms, 168 k-points): from 10 s (bands at 65 k-points) to 58 s (bands at 1,214 k-points) on 16 vCPUs (AMD EPYC), summing to 5.2 min.", "BoltzTraP2, band interpolation and Boltzmann transport, 5 runs (16 atoms, 8 bands): from 5 s (65 irreducible k-points) to 48 s (2,429 irreducible k-points) on 4 vCPUs (AMD EPYC), summing to 75 s.", "Together these used 89 vCPU-minutes."]}}